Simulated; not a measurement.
{"material": "I4/mmm Gd₂BiO₂(103) on R-3m PdCoO₂(01-12)", "family": "joints between two conductors", "design": {"substrate": "PdCoO2", "film": "Gd2BiO2", "fit": 1}, "method": "One abrupt interface between two stoichiometric slabs in vacuum, at 0 K, with the film strained to the substrate. Indices are on the axes of each space group's standard setting. Each crystal was relaxed beforehand in r²SCAN+rVV10 in VASP. The learned potential PET-MAD ranked its faces and endings, and with D3 chose the arrangement, and but for magnetic metals and some other magnets set the film's thinning and inner displacements and each slab's far face, which DFT holds as they are. r²SCAN+rVV10 in our DFT code (PAW, 480 eV, dipole correction) relaxed up to 6 Å on each side of the interface, and the same atoms of each slab alone, for up to three pairs of endings. The values are those of the pair with the highest work of separation less the cost of its two cuts, which is the potential's less what the bare slabs gain in DFT.", "check_against_measurements": {"summary": "The works were compared with published values for 30 pairs. The 6 pairs of solid elements, whose values rest on estimated surface energies, were 0.27 J/m² off (root mean square), but the 24 of a metal on a carbide, nitride or boride, mostly measured as liquid drops and then raised by 28% (the median by which the solid metals' calculated surface energies exceed their liquids' measured surface tensions), were 1.3 J/m² too high on average, and their differences hardly beat predicting none (1.15 against 1.26 J/m²). The work functions of 41 faces, nearly all of elements, were 0.31 eV off, and 0.11 eV too low on average. Works between other compounds, and the distance, are unchecked. About a fifth of the library was added after this comparison: most of its magnets, ordered alloys and semimetals, every crystal of over 24 atoms, and those with Pr, Nd or a noble gas.", "properties": {"work of separation": {"bar": "missed, with an error in a change of 1.18 J/m², against a bar of 0.45 and 1.44 for predicting no change", "least_change_taken_as_resolved": "1.45 J/m²"}, "contact potential": {"bar": "missed, with an error in a change of 0.41 eV, against a bar of 0.30 and 0.82 for predicting no change", "least_change_taken_as_resolved": "0.45 eV"}}}, "warnings": ["The 4f electrons of Gd are held in the core, as for a trivalent atom, by pslibrary's PAW files with an added f projector that was set by agreement with VASP.", "Nothing tests how far the two crystals would react in time, or whether this interface could be grown. Other faces, endings or oxygen contents can give very different values."], "caution": "Some of these results are doubtful; see the notes after them.", "substrate": {"formula": "PdCoO2", "space_group": "R-3m", "lattice_lengths_A": [2.817, 2.817, 17.74], "face": "(01-12)", "cells_in_the_ending": 1, "outer_planes_before_relaxing": "O, PdCo at 0.5 Å, O at 1.1 Å, O at 2.4 Å", "on_the_relaxed_bare_face": "each element's outermost atom lies at a depth of 0.0 Å for O, 0.5 Å for Co and 0.6 Å for Pd", "bare_work_function_eV": 5.02}, "film": {"formula": "Gd2BiO2", "space_group": "I4/mmm", "lattice_lengths_A": [3.882, 3.882, 13.511], "face": "(103)", "cells_in_the_ending": 1, "outer_planes_before_relaxing": "O, Gd₂Bi at 0.7 Å, O at 1.5 Å, O at 2.9 Å", "on_the_relaxed_bare_face": "each element's outermost atom lies at a depth of 0.0 Å for O, 0.7 Å for Bi and 0.7 Å for Gd", "note": "The lattice lengths are the unstrained crystal's, and the bare levels the strained film's.", "bare_work_function_eV": 3.92}, "fit": "4 cells of Gd₂BiO₂(103) on 8 of PdCoO₂(01-12), with [33-1] along [6-2-4-1], in 138.2 Å² and 240 atoms; the film is strained by +2.7% and −2.8% in the plane and +0.1% along its normal", "values": {"work_of_separation_J_per_m2": 1.47, "shortest_distance_across_A": 1.92, "contact_potential_eV": -1.1}, "standard_errors": {}, "definitions": {"work_of_separation_J_per_m2": "The energy to part the interface into two relaxed slabs, with the film still strained.", "shortest_distance_across_A": "The shortest distance between an atom of the substrate and one of the film.", "contact_potential_eV": "The film's work function less the substrate's, on the bare faces that join."}, "search": ["the learned potential PET-MAD, with D3's dispersion, relaxed 32 placings, and has a work of separation of 1.51 J/m² for this one", "PdCoO₂ ends, before relaxing and in one cell of its face, in O, PdCo at 0.5 Å, O at 1.1 Å, O at 2.4 Å", "Gd₂BiO₂ ends, before relaxing and in one cell of its face, in O, Gd₂Bi at 0.7 Å, O at 1.5 Å, O at 2.9 Å", "the potential has no spin, and was given Y in place of Gd"], "other_endings": [], "bonding": "shortest distance across 1.92 Å (O–Co, the film's atom first); contacts within 1.17 times their covalent radii and 0.7 Å of both atoms' shortest: O–Co 1.4 per nm² at 1.92–2.02 Å, O–Pd 0.7 per nm² at 2.23 Å, Gd–O 4.3 per nm² at 2.24–2.51 Å, Bi–Co 2.2 per nm² at 2.78–2.95 Å, Bi–Pd 2.2 per nm² at 2.80–3.22 Å, Gd–Pd 2.9 per nm² at 2.84–3.36 Å, Gd–Co 2.2 per nm² at 2.93–3.06 Å", "structure": {"cell_A": [[-8.451, -6.133, 0.0], [5.634, -12.266, 0.0], [0.0, 0.0, 35.84]], "symbols": "O Co Pd O O Co Pd O O Co Pd O O Co Pd O O Co Pd O O Co Pd O O Co Pd O O Co Pd O O Co Pd O O Co Pd O O Co Pd O O Co Pd O O Co Pd O O Co Pd O O Co Pd O O Co Pd O O Co Pd O O Co Pd O O Co Pd O O Co Pd O O Co Pd O O Co Pd O O Co Pd O O Co Pd O O Co Pd O O Co Pd O O Co Pd O O Co Pd O O Co Pd O O Co Pd O O Co Pd O O Co Pd O O Co Pd O O Co Pd O O Co Pd O O Co Pd O O Co Pd O O Co Pd O O Co Pd O O Co Pd O O Gd Bi Gd O O Gd Bi Gd O O Gd Bi Gd O O Gd Bi Gd O O Gd Bi Gd O O Gd Bi Gd O O Gd Bi Gd O O Gd Bi Gd O O Gd Bi Gd O O Gd Bi Gd O O Gd Bi Gd O O Gd Bi Gd O O Gd Bi Gd O O Gd Bi Gd O O Gd Bi Gd O O Gd Bi Gd O", "substrate_atoms": 160, "positions_from_the_learned_potential_A": [[-4.23, -3.76, 6.89], [0.0, -14.99, 7.43], [-4.22, -5.65, 7.46], [1.41, -13.76, 7.87], [0.0, -15.35, 9.23], [1.41, -14.21, 9.73], [-5.63, -5.02, 9.76], [0.0, -13.08, 10.27], [1.41, -14.7, 11.57], [0.0, -13.56, 12.1], [-4.23, -4.36, 12.1], [1.41, -12.41, 12.63], [-0.0, -14.03, 13.93], [1.39, -12.88, 14.47], [-0.0, -15.96, 14.43], [-5.66, -5.63, 14.92], [1.37, -13.33, 16.29], [-5.7, -6.07, 16.71], [1.36, -15.25, 16.73], [-4.35, -4.89, 17.21], [-1.41, -9.9, 6.89], [-2.82, -8.86, 7.43], [-1.41, -11.78, 7.46], [-1.41, -7.63, 7.87], [-2.82, -9.22, 9.23], [-1.41, -8.08, 9.73], [-2.82, -11.15, 9.76], [-2.82, -6.94, 10.27], [-1.41, -8.57, 11.57], [-2.82, -7.43, 12.1], [-1.41, -10.49, 12.1], [-1.4, -6.28, 12.64], [-2.81, -7.9, 13.92], [-1.41, -6.76, 14.48], [-2.82, -9.84, 14.42], [-2.8, -11.76, 15.01], [-1.45, -7.23, 16.32], [-2.79, -12.17, 16.89], [-1.45, -9.17, 16.74], [-1.38, -11.03, 17.5], [-1.41, -3.76, 6.89], [-2.82, -2.72, 7.43], [-1.41, -5.65, 7.46], [-1.41, -1.5, 7.87], [-2.82, -3.09, 9.23], [-1.41, -1.95, 9.73], [-2.82, -5.02, 9.76], [2.82, -13.08, 10.27], [-1.41, -2.43, 11.57], [2.82, -13.56, 12.1], [-1.41, -4.36, 12.1], [4.22, -12.42, 12.61], [2.8, -14.04, 13.91], [4.2, -12.91, 14.43], [-2.81, -3.7, 14.44], [-2.81, -5.62, 15.0], [-1.44, -1.17, 16.23], [-2.86, -6.03, 16.85], [-1.37, -3.11, 16.8], [-1.35, -5.02, 17.45], [1.41, -9.9, 6.89], [0.0, -8.86, 7.43], [1.41, -11.78, 7.46], [1.41, -7.63, 7.87], [0.0, -9.22, 9.23], [1.41, -8.08, 9.73], [0.0, -11.15, 9.76], [0.0, -6.94, 10.27], [1.41, -8.57, 11.57], [0.0, -7.43, 12.1], [1.41, -10.49, 12.1], [1.41, -6.28, 12.62], [0.0, -7.9, 13.92], [1.42, -6.77, 14.45], [0.0, -9.84, 14.43], [-0.0, -11.74, 15.03], [1.48, -7.28, 16.26], [0.02, -12.21, 16.95], [1.44, -9.22, 16.74], [1.46, -11.09, 17.5], [1.41, -3.76, 6.89], [0.0, -2.72, 7.43], [1.41, -5.65, 7.46], [-7.04, -7.63, 7.87], [0.0, -3.09, 9.23], [-7.04, -8.08, 9.73], [0.0, -5.02, 9.76], [0.0, -0.81, 10.27], [-7.04, -8.57, 11.57], [0.0, -1.29, 12.1], [1.41, -4.36, 12.1], [-7.04, -6.29, 12.62], [-0.01, -1.79, 13.91], [-7.06, -6.79, 14.43], [-0.0, -3.72, 14.47], [0.01, -5.63, 15.05], [-7.08, -7.29, 16.31], [0.06, -6.21, 16.87], [-7.01, -9.25, 16.82], [1.48, -5.06, 17.39], [-1.41, -16.03, 6.89], [-2.82, -14.99, 7.43], [-7.04, -5.65, 7.46], [-1.41, -13.76, 7.87], [-2.82, -15.35, 9.23], [-1.41, -14.21, 9.73], [-2.82, -17.28, 9.76], [-2.82, -13.08, 10.27], [-1.41, -14.7, 11.57], [-2.82, -13.56, 12.1], [-1.41, -16.63, 12.1], [-1.41, -12.42, 12.65], [-2.8, -14.04, 13.93], [-1.4, -12.89, 14.5], [-2.82, -15.97, 14.44], [-2.83, -17.9, 14.92], [-1.39, -13.35, 16.38], [5.57, -12.27, 16.73], [-1.43, -15.34, 16.83], [-1.51, -17.34, 17.35], [4.23, -9.9, 6.89], [2.82, -8.86, 7.43], [4.23, -11.78, 7.46], [-4.22, -13.76, 7.87], [2.82, -9.22, 9.23], [-4.23, -14.21, 9.73], [2.82, -11.15, 9.76], [2.82, -6.94, 10.27], [-4.22, -14.7, 11.57], [2.82, -7.43, 12.1], [4.23, -10.49, 12.1], [-4.22, -12.42, 12.63], [2.83, -7.9, 13.92], [-4.2, -12.9, 14.46], [2.82, -9.84, 14.42], [2.81, -11.75, 14.98], [-4.16, -13.37, 16.3], [2.82, -12.3, 16.83], [-4.2, -15.36, 16.72], [4.23, -11.18, 17.37], [-4.23, -9.9, 6.89], [-5.63, -8.86, 7.43], [-4.22, -11.78, 7.46], [-4.22, -7.63, 7.87], [-5.63, -9.22, 9.23], [-4.23, -8.08, 9.73], [-5.63, -11.15, 9.76], [-5.63, -6.94, 10.27], [-4.22, -8.57, 11.57], [-5.63, -7.43, 12.1], [-4.23, -10.49, 12.1], [-4.22, -6.29, 12.62], [-5.63, -7.91, 13.92], [-4.22, -6.76, 14.45], [-5.64, -9.84, 14.41], [-5.62, -11.76, 14.93], [-4.24, -7.21, 16.3], [-5.57, -12.19, 16.78], [-4.22, -9.18, 16.75], [-4.22, -11.06, 17.32], [3.61, -8.83, 28.95], [-4.03, -13.07, 28.11], [2.41, -12.53, 28.19], [-3.41, -16.47, 28.25], [-2.6, -14.59, 27.45], [-3.9, -12.71, 25.97], [-1.67, -1.55, 25.29], [3.24, -10.2, 25.32], [-2.45, -14.22, 25.21], [1.87, -13.81, 24.53], [4.09, -13.36, 23.08], [4.86, -11.4, 22.33], [-4.29, -13.83, 22.3], [2.01, -13.32, 22.35], [2.78, -11.38, 21.6], [-3.43, -17.03, 20.2], [-2.56, -15.11, 19.54], [-3.41, -11.89, 19.72], [2.95, -10.81, 19.33], [3.78, -8.81, 18.83], [-1.32, -16.5, 28.95], [-0.51, -14.6, 28.11], [0.29, -1.79, 28.19], [-5.52, -5.74, 28.25], [-4.71, -3.86, 27.45], [-0.37, -14.25, 25.97], [-6.6, -9.21, 25.29], [-7.32, -5.6, 25.32], [-4.57, -3.49, 25.21], [-0.24, -3.08, 24.53], [-6.46, -8.77, 23.08], [-5.62, -6.87, 22.28], [-0.84, -15.93, 22.77], [-0.1, -2.6, 22.36], [-7.75, -6.81, 21.61], [-5.42, -6.58, 20.08], [-4.52, -4.58, 19.39], [0.11, -13.23, 19.52], [-7.51, -6.14, 19.48], [-0.91, -16.47, 19.75], [-3.44, -5.76, 28.95], [-2.62, -3.87, 28.11], [-4.63, -9.46, 28.19], [-2.0, -7.27, 28.25], [-1.19, -5.39, 27.45], [-2.49, -3.51, 25.97], [-3.08, -10.75, 25.29], [-3.8, -7.14, 25.32], [-1.05, -5.03, 25.21], [-5.17, -10.74, 24.53], [-2.91, -10.31, 23.12], [-2.08, -8.4, 22.34], [-2.79, -4.76, 22.3], [-5.0, -10.33, 22.36], [-4.17, -8.42, 21.64], [-1.91, -8.11, 20.16], [-1.2, -6.01, 19.5], [-2.47, -1.95, 19.14], [-4.02, -8.17, 19.43], [-3.15, -6.34, 18.71], [0.08, -7.3, 28.95], [0.9, -5.4, 28.11], [-1.11, -10.99, 28.19], [1.52, -8.81, 28.25], [2.33, -6.93, 27.45], [1.03, -5.05, 25.97], [0.44, -12.28, 25.29], [-0.28, -8.67, 25.32], [2.48, -6.56, 25.21], [-1.65, -12.28, 24.53], [0.61, -11.83, 23.13], [1.39, -9.87, 22.36], [0.53, -6.13, 22.33], [-1.47, -11.83, 22.38], [-0.66, -9.94, 21.64], [1.48, -9.33, 20.18], [2.25, -7.42, 19.48], [1.33, -3.82, 19.59], [-0.53, -9.6, 19.33], [0.26, -7.26, 18.58]], "relaxed_positions_A": [[-4.23, -3.76, 6.89], [0.0, -14.99, 7.43], [-4.22, -5.65, 7.46], [1.41, -13.76, 7.87], [0.0, -15.35, 9.23], [1.41, -14.21, 9.73], [-5.63, -5.02, 9.76], [0.0, -13.08, 10.27], [1.41, -14.7, 11.57], [0.0, -13.56, 12.1], [-4.23, -4.36, 12.1], [1.41, -12.41, 12.62], [-0.01, -14.04, 13.93], [1.39, -12.88, 14.47], [-0.01, -15.97, 14.42], [-5.66, -5.64, 14.92], [1.37, -13.34, 16.29], [-5.7, -6.09, 16.71], [1.34, -15.27, 16.7], [-4.35, -4.9, 17.21], [-1.41, -9.9, 6.89], [-2.82, -8.86, 7.43], [-1.41, -11.78, 7.46], [-1.41, -7.63, 7.87], [-2.82, -9.22, 9.23], [-1.41, -8.08, 9.73], [-2.82, -11.15, 9.76], [-2.82, -6.94, 10.27], [-1.41, -8.57, 11.57], [-2.82, -7.43, 12.1], [-1.41, -10.49, 12.1], [-1.41, -6.28, 12.63], [-2.82, -7.91, 13.92], [-1.41, -6.77, 14.47], [-2.82, -9.85, 14.42], [-2.8, -11.76, 15.0], [-1.45, -7.24, 16.3], [-2.81, -12.19, 16.89], [-1.46, -9.19, 16.72], [-1.4, -11.05, 17.5], [-1.41, -3.76, 6.89], [-2.82, -2.72, 7.43], [-1.41, -5.65, 7.46], [-1.41, -1.5, 7.87], [-2.82, -3.09, 9.23], [-1.41, -1.95, 9.73], [-2.82, -5.02, 9.76], [2.82, -13.08, 10.27], [-1.41, -2.43, 11.57], [2.82, -13.56, 12.1], [-1.41, -4.36, 12.1], [4.22, -12.42, 12.61], [2.8, -14.04, 13.91], [4.2, -12.91, 14.43], [-2.81, -3.71, 14.42], [-2.81, -5.63, 14.99], [-1.45, -1.18, 16.22], [-2.86, -6.04, 16.84], [-1.36, -3.12, 16.77], [-1.34, -5.02, 17.43], [1.41, -9.9, 6.89], [0.0, -8.86, 7.43], [1.41, -11.78, 7.46], [1.41, -7.63, 7.87], [0.0, -9.22, 9.23], [1.41, -8.08, 9.73], [0.0, -11.15, 9.76], [0.0, -6.94, 10.27], [1.41, -8.57, 11.57], [0.0, -7.43, 12.1], [1.41, -10.49, 12.1], [1.4, -6.28, 12.61], [-0.0, -7.92, 13.92], [1.41, -6.78, 14.43], [-0.01, -9.85, 14.43], [-0.01, -11.74, 15.03], [1.46, -7.29, 16.22], [-0.0, -12.22, 16.96], [1.42, -9.24, 16.73], [1.46, -11.11, 17.51], [1.41, -3.76, 6.89], [0.0, -2.72, 7.43], [1.41, -5.65, 7.46], [-7.04, -7.63, 7.87], [0.0, -3.09, 9.23], [-7.04, -8.08, 9.73], [0.0, -5.02, 9.76], [0.0, -0.81, 10.27], [-7.04, -8.57, 11.57], [0.0, -1.29, 12.1], [1.41, -4.36, 12.1], [-7.04, -6.29, 12.62], [-0.01, -1.8, 13.91], [-7.06, -6.8, 14.43], [-0.0, -3.72, 14.47], [0.01, -5.64, 15.03], [-7.06, -7.31, 16.28], [0.06, -6.21, 16.84], [-7.01, -9.26, 16.84], [1.5, -5.09, 17.32], [-1.41, -16.03, 6.89], [-2.82, -14.99, 7.43], [-7.04, -5.65, 7.46], [-1.41, -13.76, 7.87], [-2.82, -15.35, 9.23], [-1.41, -14.21, 9.73], [-2.82, -17.28, 9.76], [-2.82, -13.08, 10.27], [-1.41, -14.7, 11.57], [-2.82, -13.56, 12.1], [-1.41, -16.63, 12.1], [-1.41, -12.42, 12.64], [-2.8, -14.05, 13.93], [-1.4, -12.9, 14.5], [-2.82, -15.98, 14.43], [-2.82, -17.91, 14.93], [-1.4, -13.36, 16.37], [5.57, -12.29, 16.74], [-1.43, -15.36, 16.81], [-1.5, -17.36, 17.33], [4.23, -9.9, 6.89], [2.82, -8.86, 7.43], [4.23, -11.78, 7.46], [-4.22, -13.76, 7.87], [2.82, -9.22, 9.23], [-4.23, -14.21, 9.73], [2.82, -11.15, 9.76], [2.82, -6.94, 10.27], [-4.22, -14.7, 11.57], [2.82, -7.43, 12.1], [4.23, -10.49, 12.1], [-4.22, -12.42, 12.62], [2.83, -7.92, 13.91], [-4.19, -12.91, 14.44], [2.81, -9.86, 14.41], [2.81, -11.75, 14.97], [-4.17, -13.39, 16.27], [2.81, -12.31, 16.85], [-4.21, -15.38, 16.7], [4.23, -11.18, 17.36], [-4.23, -9.9, 6.89], [-5.63, -8.86, 7.43], [-4.22, -11.78, 7.46], [-4.22, -7.63, 7.87], [-5.63, -9.22, 9.23], [-4.23, -8.08, 9.73], [-5.63, -11.15, 9.76], [-5.63, -6.94, 10.27], [-4.22, -8.57, 11.57], [-5.63, -7.43, 12.1], [-4.23, -10.49, 12.1], [-4.22, -6.29, 12.62], [-5.63, -7.92, 13.91], [-4.22, -6.77, 14.45], [-5.64, -9.85, 14.42], [-5.62, -11.79, 14.89], [-4.24, -7.22, 16.29], [-5.59, -12.17, 16.69], [-4.23, -9.19, 16.76], [-4.26, -11.1, 17.3], [3.66, -8.74, 29.14], [-3.97, -12.98, 28.29], [2.47, -12.44, 28.38], [-3.35, -16.38, 28.43], [-2.54, -14.5, 27.64], [-3.84, -12.62, 26.15], [-1.62, -1.46, 25.47], [3.3, -10.11, 25.51], [-2.4, -14.14, 25.4], [1.93, -13.72, 24.72], [4.13, -13.29, 23.21], [4.92, -11.32, 22.44], [-4.27, -13.8, 22.42], [2.03, -13.3, 22.47], [2.82, -11.35, 21.67], [-3.39, -17.0, 20.26], [-2.5, -15.06, 19.55], [-3.26, -11.87, 19.79], [2.98, -10.81, 19.37], [3.84, -8.8, 18.84], [-1.27, -16.41, 29.14], [-0.45, -14.51, 28.29], [0.35, -1.7, 28.38], [-5.47, -5.65, 28.43], [-4.65, -3.77, 27.64], [-0.32, -14.16, 26.15], [-6.55, -9.12, 25.47], [-7.27, -5.51, 25.51], [-4.51, -3.4, 25.4], [-0.18, -2.99, 24.72], [-6.38, -8.66, 23.27], [-5.56, -6.78, 22.38], [-0.78, -15.72, 22.83], [-0.02, -2.55, 22.5], [-7.7, -6.74, 21.71], [-5.37, -6.56, 20.14], [-4.46, -4.54, 19.42], [0.11, -13.09, 19.6], [-7.49, -6.15, 19.52], [-0.88, -16.48, 19.69], [-3.38, -5.68, 29.14], [-2.56, -3.78, 28.29], [-4.58, -9.37, 28.38], [-1.95, -7.18, 28.43], [-1.13, -5.3, 27.64], [-2.43, -3.42, 26.15], [-3.02, -10.66, 25.47], [-3.75, -7.05, 25.51], [-0.99, -4.94, 25.4], [-5.11, -10.66, 24.72], [-2.85, -10.25, 23.26], [-2.02, -8.33, 22.45], [-2.76, -4.74, 22.48], [-4.97, -10.26, 22.52], [-4.13, -8.37, 21.74], [-1.88, -8.07, 20.23], [-1.16, -5.99, 19.55], [-2.41, -1.87, 19.06], [-4.0, -8.18, 19.49], [-3.13, -6.34, 18.71], [0.14, -7.21, 29.14], [0.96, -5.32, 28.29], [-1.06, -10.9, 28.38], [1.58, -8.72, 28.43], [2.39, -6.84, 27.64], [1.09, -4.96, 26.15], [0.5, -12.19, 25.47], [-0.22, -8.58, 25.51], [2.53, -6.47, 25.4], [-1.59, -12.19, 24.72], [0.67, -11.76, 23.27], [1.45, -9.79, 22.43], [0.63, -6.1, 22.46], [-1.43, -11.8, 22.51], [-0.62, -9.9, 21.72], [1.52, -9.27, 20.21], [2.28, -7.37, 19.38], [1.4, -4.04, 19.89], [-0.52, -9.61, 19.36], [0.23, -7.27, 18.55]], "largest_force_eV_per_A": 0.079}, "notes_on_the_results": {"known_limit": "Where our DFT code holds a lanthanide's 4f shell in the core, it uses pslibrary's PAW files with an added f projector. That projector was set by agreement with VASP, so a repeat in VASP isn't wholly independent. "}, "run_times": ["structure search with the learned potential PET-MAD and D3 (240 atoms): 458 s on 16 vCPUs (AMD EPYC).", "r²SCAN+rVV10 relaxation of a slab in our DFT code, 3 runs (80 to 240 atoms): 618 to 9,027 s each on 16 vCPUs (AMD EPYC).", "r²SCAN+rVV10 single point of a slab in our DFT code (240 atoms): 3,507 s on 60 vCPUs (Intel Xeon).", "r²SCAN+rVV10 relaxation of a slab in our DFT code (160 atoms): 236 s on 16 vCPUs (Intel Xeon).", "r²SCAN+rVV10 single point of a slab in our DFT code (160 atoms): 417 s on 16 vCPUs (Intel Xeon).", "r²SCAN+rVV10 single point of a slab in our DFT code (80 atoms): 361 s on 16 vCPUs (AMD EPYC)."]}